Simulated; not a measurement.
{"formula": "YMg5Au6", "space_group": "P2/m", "property": "relaxed structure and formation energy", "method": {"name": "r²SCAN", "program": "dft", "known_error": "On alloys and other crystals with few anions or none in our tests, it missed measured formation enthalpies by 0.05 eV per atom and volumes by 1.5% on average."}, "notes": ["A learned potential took the relaxation's first steps, and DFT finished it. No distortion of lower symmetry was looked for, except any that an order of spins or orbitals brings, so the crystal may be unstable against one.", "The values with spin–orbit coupling rest on a further run, with no atom moved. All the others leave it out.", "The hull is built from a list of measured and predicted phases of these elements, in the same method. Most of those were relaxed by a learned potential and then loosely by DFT, which in a few left the potential's cell as it was.", "In our tests the cohesive energies of 22 transition metals missed by 0.4 eV per atom on average, and a compound carries its elements' errors in proportion.", "The states at the Fermi level are averaged over about 0.1 eV.", "A label such as Mg1 counts that element's sites, in the structure's order.", "The formation energy is relative to hcp Y (ferromagnetic in r²SCAN, unlike the real metal; the moments lower it by about 40 meV per atom), hcp Mg and fcc Au.", "Our list of phases has no other structure of this formula, so none was compared."], "structure": {"cell": {"a": 4.723, "b": 6.715, "c": 7.426, "beta": 108.32}, "sites": [["Y", "1a", 0, 0, 0], ["Mg", "1b", 0, 0.5, 0], ["Mg", "2m", 0.3281, 0, 0.6585], ["Mg", "2n", 0.3353, 0.5, 0.6745], ["Au", "2j", 0.5, 0.2641, 0], ["Au", "4o", 0.1742, 0.2621, 0.3434]], "relaxed_in": "r²SCAN", "before_relaxation": {"source": "a calculated one from the Alexandria database", "space_group": "P2/m", "cell": {"a": 4.747, "b": 6.803, "c": 7.447, "beta": 107.46}, "sites": [["Y", "1a", 0, 0, 0], ["Mg", "1b", 0, 0.5, 0], ["Mg", "2m", 0.3283, 0, 0.6594], ["Mg", "2n", 0.3313, 0.5, 0.6729], ["Au", "2j", 0.5, 0.2649, 0], ["Au", "4o", 0.177, 0.2602, 0.3427]]}}, "values": {"formation_energy_eV_per_atom": -0.652, "energy_above_hull_meV_per_atom": 28, "cohesive_energy_eV_per_atom": 3.42, "band_gap_eV": 0.0, "states_at_fermi_level_per_eV_per_atom": 0.32, "unenhanced_sommerfeld_coefficient_mJ_per_K2_per_mol_of_atoms": 0.76, "density_g_per_cm3": 10.34, "volume_Å3_per_atom": 18.63, "magnetic_order": "none", "formation_energy_with_spin_orbit_eV_per_atom": -0.66, "band_gap_with_spin_orbit_eV": 0.0, "states_at_fermi_level_with_spin_orbit_per_eV_per_atom": 0.34, "dimensions_of_bonding": 3, "is_polar": false, "nearest_neighbours_Å": {"Mg–Au": 2.79, "Y–Au": 2.95}, "neighbours": {"Y": "8 Au (4 at 2.95 and 4 at 2.99 Å) and 6 Mg (4 at 3.36 and 2 at 3.38 Å)", "Mg1": "8 Au (4 at 2.84 and 4 at 2.90 Å), 4 Mg (2 at 3.28 and 2 at 3.31 Å) and 2 Y at 3.36 Å", "Mg2": "8 Au at 2.83 to 2.99 Å, 4 Mg (2 at 3.25 and 2 at 3.36 Å) and 2 Y at 3.36 and 3.38 Å", "Mg3": "8 Au at 2.79 to 2.86 Å and 6 Mg at 3.28 to 3.42 Å", "Au1": "6 Mg (2 at 2.79, 2 at 2.84 and 2 at 2.99 Å), 2 Y at 2.95 Å and 5 Au (1 at 3.17, 2 at 3.37 and 2 at 3.40 Å)", "Au2": "7 Mg at 2.83 to 2.95 Å, 1 Y at 2.99 Å and 5 Au at 3.20 to 3.40 Å"}, "lowest_mixture_of_other_formulas": [{"formula": "MgAu", "space_group": "Pm-3m", "share_of_atoms": 0.667, "formation_energy_eV_per_atom": -0.61, "structure_is_from": "the Materials Project"}, {"formula": "YMgAu2", "space_group": "P6_3/mmc", "share_of_atoms": 0.333, "formation_energy_eV_per_atom": -0.819, "structure_is_from": "OQMD"}], "energy_above_that_mixture_meV_per_atom": 28}, "notes_on_the_results": {"notes": ["The crystal's structure is within 0.1 Å of space group Cmmm.", "No lower state came from starting with parallel spins."]}, "run_times": {"relaxation_and_ground_state": ["The learned potential PET-MAD, first guess at the structure, which DFT may not use (12 atoms): 14 s on 4 vCPUs (AMD EPYC).", "r²SCAN single point, 2 runs (12 atoms): 16 s (144 k-points, light settings) and 28 s (54 k-points, spin-polarised) on 4 vCPUs (AMD EPYC).", "r²SCAN single point, 2 runs (12 atoms, 144 k-points, spin-polarised, light settings): 10 to 30 s each on 16 vCPUs.", "r²SCAN relaxation, 2 runs (12 atoms): 65 s (180 k-points, 11 steps) and 72 s (400 k-points, 7 steps) on 16 vCPUs (AMD EPYC).", "r²SCAN single point with band energies (12 atoms, 192 k-points, bands at 302 k-points): 21 s on 16 vCPUs (AMD EPYC).", "r²SCAN single point with density of states (12 atoms, 72 k-points, 576-point k-mesh for the density of states): 9 s on 16 vCPUs (AMD EPYC).", "r²SCAN+SOC single point with density of states (12 atoms, 72 k-points, 576-point k-mesh for the density of states): 2.4 min on 16 vCPUs (AMD EPYC).", "Together these used 98 vCPU-minutes."]}}